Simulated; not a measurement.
{"title": "On HfF₄(100), one Hf atom takes 1 C₂H₅ in exchange for the surface's halide", "sort": "ligand exchange", "process": "A model of a step in thermal atomic layer etching. Materials and reagents are varied systematically, so this pair needn't be a known or workable etch.", "surface": "HfF₄(100). The reacting atom is one of the top Hf atoms, chosen for its low coordination. It starts with 6 F as neighbours, of which 1 F is terminal.", "notation": "Each energy is that of its equation's right side less the left, so it's negative where energy is released. What isn't in square brackets is a gas.", "series": [{"series": "On fluorides and fluorinated surfaces, a metal atom takes 1 C₂H₅ in exchange for the surface's halide", "what_changes": "the surface", "here": "HfF₄(100)"}, {"series": "On surfaces of HfF₄, a metal atom takes 1 C₂H₅ in exchange for the surface's halide", "what_changes": "the face or the site", "here": "HfF₄(100)"}, {"series": "On HfF₄(100), one Hf atom takes 1 of an anionic ligand in exchange for the surface's halide", "what_changes": "the ligand", "here": "C₂H₅"}, {"series": "On HfF₄(100), one Hf atom takes one C₂H₅ after another", "what_changes": "their number", "here": 1}], "method": {"slab": "The slab was cut from the crystal, at r²SCAN+rVV10's lattice, as a stoichiometric and nonpolar one whose ending the learned potential PET-MAD chose. Both its sides were relaxed in r²SCAN+rVV10 before its lowest atoms were held. For this record DFT relaxed all but the 54 held atoms of the slab's 160 (Hf₃₂F₁₂₈), in a periodic cell of 12.51 by 12.51 Å at 104° (1.52 nm²) that is 32.5 Å high.", "dft": "Plane-wave PAW DFT in our DFT code, with a cutoff of 570 eV (around which the plane waves fade out), the Γ point alone, Gaussian smearing of 0.02 eV and a dipole correction. Each gas is one molecule in a box, at the same cutoff. Structures were converged on r²SCAN+rVV10's own forces, to 0.03 eV/Å unless a doubt says otherwise, by our optimiser, in which a learned potential only chooses the next point. Each energy is then a single point with a search for lower electronic states, magnetic ones included. The values in HSE06-D3(BJ), rev-vdW-DF2, RPBE and ωB97M-V are such single points on r²SCAN+rVV10's structures, and not those methods' own minima or saddles. RPBE has no dispersion term, so can put a state that dispersion binds, as it does a large adsorbed molecule, far too high.", "search": "Each changed surface was searched with the potential PET-MAD-S 1.6, learned from r²SCAN without spin, with D3(BJ) added, in 144 to 480 relaxations from random starts, short hot dynamics, ligands placed anew and hops of anions. Only forms in which every ligand is whole and bonded to the reacting atom, and no other metal atom has moved by over 1.6 Å, were counted. Those counts include a deeper search, from new starts and with more moves of anions, for the surface without its Hf atom and 4 F. The vacancy was also searched without the limit on moves, which gained 0.1 eV at most. Molecules' shapes and spins were searched with the learned potential OrbMol-v2. DFT relaxed the lowest one or few of each, and its own lowest is given. A lower form may exist.", "crystal": "The bulk crystal is HfF₄ in the space group C2/c, relaxed in r²SCAN+rVV10, with a 3×3×4 mesh of k-points."}, "known_errors": ["This sort missed our check against the temperatures at which chlorosilanes and TiCl₄ begin to etch fluoride powders, which tests only an order. Over 17 cases, the energy of an atom's whole removal from one flat face in r²SCAN+rVV10 put 28 of 38 like pairs (74%) in the measured order, where the mark was 75% and chance gives 50%. Those cases rest on seven slabs, and no other ligand or sort of surface was tested.", "A search with twice the effort and another seed led DFT to a form of one of the changed surfaces over 0.1 eV lower in 11 of 46 repeated cases (by up to 1.33 eV). Those repeats were made without any deeper search. On halides, slabs with 1.5 to 2.1 times the atoms changed 12 cases' energies by 0.076 eV on average (2.1% of their mean size), and by at most 0.22. VASP, on the same structures and where it found the same total moments, changed 26 cases' energies by 0.035 eV on average (1.3% of their mean size), and by at most 0.18. A finer k-mesh changed 24 cases' energies by 0.007 eV on average (0.2% of their mean size), and by at most 0.08.", "With two or more ligands on the atom, one search alone can miss a far lower form. ", "Molecules and crystals passed our check of the changes between like cases, against measured or tabulated enthalpies, which include the vibrations that these energies lack. r²SCAN+rVV10's mean errors, with their shares of the enthalpies' mean size, were 0.17 eV (5%) for 19 sublimations of halides, 0.10 eV (9%) for 13 gaseous dimers and adducts, 0.31 eV (33%) for 9 gas reactions that each exchange two to four F for Cl (half of it from InF₃ alone) and 0.33 eV (35%) for 4 reactions that form gaseous acetylacetonates. In the first two groups its values mostly lie above the enthalpies. On r²SCAN+rVV10's structures the four shares were 4, 8, 50 and 52% in HSE06-D3(BJ); 11, 10, 39 and 46% in rev-vdW-DF2; 43, 42, 41 and 53% in RPBE; 4, 5, 35 and 24% in ωB97M-V.", "Energies are electronic ones, extrapolated to no smearing, with no zero-point, thermal or entropy terms and no spin–orbit coupling. They hold for this slab and coverage, and the slab's size wasn't varied for this case.", "These are differences between minima. No barrier was calculated, nor any decomposition of the ligands, and each gas is the one written molecule, though some would condense or form larger ones."], "values": [{"quantity": "energy to take up the last ligand from its acid", "definition": "[the starting surface] + C₂H₆ → [the surface with 1 C₂H₅ on its Hf atom and 1 F fewer] + HF", "eV": {"r²SCAN+rVV10": 2.18, "HSE06-D3(BJ)": 2.08, "rev-vdW-DF2": 2.21, "RPBE": 2.65, "ωB97M-V": 2.14}, "agreement": "The 4 methods with dispersion agree on the sign, and span 0.13 eV, or 6% of r²SCAN+rVV10's value. RPBE, without dispersion, has the same sign as r²SCAN+rVV10."}, {"quantity": "energy for the atom to leave with its ligands", "definition": "[the surface with 1 C₂H₅ on its Hf atom and 1 F fewer] → [the surface without its Hf atom and 4 F] + HfF₃(C₂H₅)", "eV": {"r²SCAN+rVV10": 3.82, "HSE06-D3(BJ)": 3.38, "rev-vdW-DF2": 2.75, "RPBE": 0.46, "ωB97M-V": 3.85}, "agreement": "The 4 methods with dispersion agree on the sign, and span 1.10 eV, or 29% of r²SCAN+rVV10's value. RPBE, without dispersion, has the same sign as r²SCAN+rVV10."}, {"quantity": "energy for the atom to leave as its plain halide", "definition": "[the starting surface] → [the surface without its Hf atom and 4 F] + HfF₄", "eV": {"r²SCAN+rVV10": 3.65, "HSE06-D3(BJ)": 3.23, "rev-vdW-DF2": 2.69, "RPBE": 0.81, "ωB97M-V": 3.69}, "agreement": "The 4 methods with dispersion agree on the sign, and span 1.00 eV, or 27% of r²SCAN+rVV10's value. RPBE, without dispersion, has the same sign as r²SCAN+rVV10."}, {"quantity": "energy of the whole removal from this site", "definition": "[the starting surface] + C₂H₆ → [the surface without its Hf atom and 4 F] + HfF₃(C₂H₅) + HF", "eV": {"r²SCAN+rVV10": 5.99, "HSE06-D3(BJ)": 5.46, "rev-vdW-DF2": 4.96, "RPBE": 3.12, "ωB97M-V": 5.98}, "agreement": "The 4 methods with dispersion agree on the sign, and span 1.03 eV, or 17% of r²SCAN+rVV10's value. RPBE, without dispersion, has the same sign as r²SCAN+rVV10."}, {"quantity": "energy of the whole removal from the bulk crystal", "definition": "[one Hf atom's share of the bulk crystal] + C₂H₆ → HfF₃(C₂H₅) + HF", "eV": {"r²SCAN+rVV10": 5.07, "HSE06-D3(BJ)": 4.61, "rev-vdW-DF2": 4.25, "RPBE": 2.8, "ωB97M-V": 5.07}, "agreement": "The 4 methods with dispersion agree on the sign, and span 0.82 eV, or 16% of r²SCAN+rVV10's value. RPBE, without dispersion, has the same sign as r²SCAN+rVV10."}, {"quantity": "energy to take up the last ligand from another reagent", "definition": "[the starting surface] + Zn(C₂H₅)₂ → [the surface with 1 C₂H₅ on its Hf atom and 1 F fewer] + ZnF(C₂H₅)", "eV": {"r²SCAN+rVV10": 0.86, "HSE06-D3(BJ)": 0.87, "rev-vdW-DF2": 0.95, "RPBE": 1.37, "ωB97M-V": 0.88}, "agreement": "The 4 methods with dispersion agree on the sign, and span 0.09 eV, or 10% of r²SCAN+rVV10's value. RPBE, without dispersion, has the same sign as r²SCAN+rVV10."}, {"quantity": "energy of the whole removal from this site by that reagent", "definition": "[the starting surface] + Zn(C₂H₅)₂ → [the surface without its Hf atom and 4 F] + HfF₃(C₂H₅) + ZnF(C₂H₅)", "eV": {"r²SCAN+rVV10": 4.68, "HSE06-D3(BJ)": 4.24, "rev-vdW-DF2": 3.7, "RPBE": 1.84, "ωB97M-V": 4.72}, "agreement": "The 4 methods with dispersion agree on the sign, and span 1.02 eV, or 22% of r²SCAN+rVV10's value. RPBE, without dispersion, has the same sign as r²SCAN+rVV10."}], "notes": ["In the search for the surface with 1 C₂H₅ on its Hf atom and 1 F fewer, the learned potential met a form 0.39 eV below its own lowest, in which a ligand broke up or bonded to another atom than a metal's, and which DFT didn't calculate. That potential is unreliable where electrons pass to such a metal: it put a hydride on ZrF₄ 2.2 eV lower with its H moved to an F, which in r²SCAN+rVV10 is 2.7 eV higher."], "states": {"about": "All of these are r²SCAN+rVV10's, unless a key names another method. An atom's number is its place in the cell, and a bonded neighbour is any atom within about 1.3 times the sum of the covalent radii. A slab's gap and edges are those of the whole thin slab at its k-points, surface states and underside included, so they aren't the material's own. Where a molecule has no bound empty level, its LUMO is a state of its box. The dipole is the whole cell's, and is positive where its positive end is on top. Numbers differ from state to state. Positions are those of the reacting atom, its ligands and their bonded neighbours, or of the atoms around a vacancy, with the vacuum along +z.", "each": [{"state": "the starting surface", "formula": "Hf₃₂F₁₂₈", "bonded_neighbours_Å": {"Hf30": "F148 1.87, F128 2.01, F134 2.02, F117 2.02, F139 2.04, F109 2.11"}, "bonds_that_tie_it_to_the_surface_Å": {"Hf30": [2.01, 2.02, 2.02, 2.04, 2.11]}, "bader_charges_e": {"Hf30": 2.91}, "gap_eV": {"r²SCAN+rVV10": 6.05, "HSE06-D3(BJ)": 7.61}, "band_edges_from_the_vacuum_eV": {"r²SCAN+rVV10": {"highest_filled": -10.83, "lowest_empty": -4.78}, "HSE06-D3(BJ)": {"highest_filled": -11.99, "lowest_empty": -4.38}}, "dipole_e_Å": 0.0, "positions_Å": "Hf30 4.20 6.51 17.83; F109 5.38 6.00 16.17; F117 4.10 4.52 18.15; F128 5.95 7.34 18.35; F134 3.69 8.34 17.14; F139 2.76 6.08 16.46; F148 3.32 6.80 19.46"}, {"state": "the surface with 1 C₂H₅ on its Hf atom and 1 F fewer", "formula": "Hf₃₂C₂H₅F₁₂₇", "other_starts_relaxed_by_dft_lie_higher_by_eV": [0.0, 0.23, 0.67], "bonded_neighbours_Å": {"Hf30": "F134 2.02, F117 2.04, F128 2.04, F139 2.10, F109 2.10, C160 2.15, C161 2.59, H165 2.22"}, "bonds_that_tie_it_to_the_surface_Å": {"Hf30": [2.02, 2.04, 2.04, 2.1, 2.1]}, "ligands'_bonds_to_metal_atoms_Å": ["C₂H₅: C160–Hf30 2.15, C161–Hf30 2.59"], "rise_from_its_starting_place_Å": 0.02, "bader_charges_e": {"Hf30": 2.71, "C160": -0.43, "sum over the ligands": -0.38}, "gap_eV": {"r²SCAN+rVV10": 2.93, "HSE06-D3(BJ)": 3.98}, "band_edges_from_the_vacuum_eV": {"r²SCAN+rVV10": {"highest_filled": -7.32, "lowest_empty": -4.38}, "HSE06-D3(BJ)": {"highest_filled": -7.95, "lowest_empty": -3.98}}, "dipole_e_Å": 0.33, "positions_Å": "Hf30 4.21 6.53 17.86; F109 5.52 5.86 16.35; F117 3.94 4.53 18.16; F128 5.96 7.50 18.23; F134 3.63 8.36 17.25; F139 2.84 6.09 16.33; C160 3.77 6.76 19.95; C161 2.28 6.75 19.58; H162 4.09 7.74 20.32; H163 4.05 5.98 20.65; H164 1.74 5.90 19.99; H165 2.08 6.63 18.47; H166 1.77 7.68 19.81"}, {"state": "C₂H₆", "formula": "C₂H₆", "bonded_neighbours_Å": {"H1": "C2 1.09"}, "bader_charges_e": {"H1": -0.02, "C2": 0.06}}, {"state": "HF", "formula": "HF", "bonded_neighbours_Å": {"H1": "F2 0.92"}, "bader_charges_e": {"H1": 0.72, "F2": -0.72}}, {"state": "the surface without its Hf atom and 4 F", "formula": "Hf₃₁F₁₂₄", "other_starts_relaxed_by_dft_lie_higher_by_eV": [0.05, 0.13, 0.31], "bonded_neighbours_Å": {"F136": "Hf30 1.91", "F115": "Hf24 1.88", "Hf21": "F126 1.88, F138 1.89, F108 2.01, F109 2.11, F125 2.13, F112 2.14", "Hf24": "F115 1.88, F140 1.89, F141 2.03, F116 2.07, F121 2.11, F130 2.13", "Hf29": "F143 1.86, F129 2.03, F123 2.05, F128 2.06, F127 2.06, F137 2.08", "Hf22": "F52 2.02, F50 2.03, F112 2.04, F53 2.04, F45 2.08, F118 2.08, F111 2.09", "F126": "Hf21 1.88", "Hf25": "F139 1.88, F131 1.91, F122 2.13, F141 2.14, F117 2.15, F114 2.16, F108 2.20"}, "gap_eV": {"r²SCAN+rVV10": 5.8, "HSE06-D3(BJ)": 7.39}, "dipole_e_Å": -0.1, "positions_Å": "Hf21 -1.84 -3.47 17.81; Hf22 -2.16 -6.42 15.01; Hf24 2.93 2.53 17.92; Hf25 -0.41 0.39 17.89; Hf29 2.57 10.26 16.90; F115 2.97 4.06 19.01; F126 -1.27 -4.56 19.22; F136 2.88 6.15 16.21"}, {"state": "HfF₃(C₂H₅)", "formula": "HfC₂H₅F₃", "bonded_neighbours_Å": {"Hf1": "F4 1.89, F2 1.89, F3 1.89, C5 2.18"}, "bader_charges_e": {"Hf1": 2.6, "F2": -0.71, "F3": -0.71, "F4": -0.71, "C5": -0.47}, "homo_lumo_gap_eV": {"r²SCAN+rVV10": 5.52, "HSE06-D3(BJ)": 6.49}, "positions_Å": "Hf1 8.52 8.82 7.78; F2 6.79 9.38 7.27; F3 9.29 9.89 9.14; F4 9.68 8.53 6.32; C5 8.21 6.88 8.73; C6 7.27 7.04 9.94; H7 7.78 6.18 8.00; H8 9.17 6.46 9.03; H9 6.30 7.45 9.66; H10 7.70 7.71 10.70; H11 7.08 6.08 10.44"}, {"state": "HfF₄", "formula": "HfF₄", "bonded_neighbours_Å": {"Hf1": "F5 1.89, F2 1.89, F4 1.89, F3 1.89"}, "bader_charges_e": {"Hf1": 2.78, "F5": -0.69}}, {"state": "Zn(C₂H₅)₂", "formula": "ZnC₄H₁₀", "bonded_neighbours_Å": {"Zn1": "C2 1.93, C9 1.93"}, "bader_charges_e": {"Zn1": 0.78, "C9": -0.31}}, {"state": "ZnF(C₂H₅)", "formula": "ZnC₂H₅F", "bonded_neighbours_Å": {"Zn1": "F2 1.74, C3 1.90"}, "bader_charges_e": {"Zn1": 0.99, "F2": -0.72, "C3": -0.27}}]}, "run_times": ["r²SCAN+rVV10 relaxation in our DFT code, with the learned potential PET-MAD choosing the steps, 13 runs (155 to 166 atoms): 59 to 507 s each on 16 vCPUs (AMD EPYC, Intel Xeon).", "r²SCAN+rVV10 single point in our DFT code, with a search for lower electronic states, 13 runs (155 to 166 atoms): 144 to 940 s each on 16 vCPUs (AMD EPYC, Intel Xeon).", "search for low forms with the learned potential PET-MAD and D3(BJ), 3 runs (155 to 166 atoms): 2,255 to 5,680 s each on 16 vCPUs (AMD EPYC, Intel Xeon).", "search for low forms with the learned potential PET-MAD and D3(BJ), 3 runs (155 to 160 atoms): 2,916 to 3,122 s each on 32 vCPUs (AMD EPYC).", "rev-vdW-DF2 single point in our DFT code, with a search for lower electronic states, 4 runs (155 to 166 atoms): 68 to 216 s each on 16 vCPUs (AMD EPYC, Intel Xeon).", "RPBE single point in our DFT code, with a search for lower electronic states, 4 runs (155 to 166 atoms): 55 to 100 s each on 16 vCPUs (AMD EPYC).", "HSE06-D3(BJ) single point in our DFT code, with a search for lower electronic states, 2 runs (155 to 160 atoms): 26 to 29 s each on one H200.", "ωB97M-V single point in our DFT code, with a search for lower electronic states, 2 runs (155 to 160 atoms): 72 to 75 s each on one H200.", "HSE06-D3(BJ) single point in our DFT code, with a search for lower electronic states (166 atoms): 2,490 s on 16 vCPUs (Intel Xeon).", "a run of our DFT code that needed more memory (166 atoms): 2,056 s on 16 vCPUs (Intel Xeon).", "ωB97M-V single point in our DFT code, with a search for lower electronic states (166 atoms): 3,121 s on 32 vCPUs (AMD EPYC).", "search for a molecule's low forms with the learned potential OrbMol-v2, 6 runs (2 to 15 atoms): 11 to 43 s each on 8 vCPUs (AMD EPYC, Intel Xeon).", "r²SCAN+rVV10 relaxation of a molecule in our DFT code, with the learned potential OrbMol-v2 choosing the steps, 6 runs (2 to 15 atoms): 12 to 30 s each on 16 vCPUs (AMD EPYC).", "r²SCAN+rVV10 single point of a molecule in our DFT code, with a search for lower electronic states, 6 runs (2 to 15 atoms): 32 to 57 s each on 8 vCPUs (AMD EPYC).", "rev-vdW-DF2 single point of a molecule in our DFT code, with a search for lower electronic states, 6 runs (2 to 15 atoms): 18 to 36 s each on 8 vCPUs (AMD EPYC).", "RPBE single point of a molecule in our DFT code, with a search for lower electronic states, 6 runs (2 to 15 atoms): 9 to 19 s each on 8 vCPUs (AMD EPYC).", "HSE06-D3(BJ) single point of a molecule in our DFT code, with a search for lower electronic states, 2 runs (2 to 8 atoms): 19 to 24 s each on 8 vCPUs (AMD EPYC).", "ωB97M-V single point of a molecule in our DFT code, with a search for lower electronic states, 2 runs (2 to 8 atoms): 65 to 66 s each on 8 vCPUs (AMD EPYC).", "HSE06-D3(BJ) single point in our DFT code, with a search for lower electronic states (155 atoms): 26 s on one H100.", "ωB97M-V single point in our DFT code, with a search for lower electronic states (155 atoms): 77 s on one H100.", "HSE06-D3(BJ) single point of a molecule in our DFT code, with a search for lower electronic states (11 atoms): 9 s on one H100.", "ωB97M-V single point of a molecule in our DFT code, with a search for lower electronic states, 3 runs (9 to 15 atoms): 15 to 28 s each on one H200.", "HSE06-D3(BJ) single point of a molecule in our DFT code, with a search for lower electronic states, 3 runs (5 to 15 atoms): 10 to 13 s each on one H200.", "ωB97M-V single point of a molecule in our DFT code, with a search for lower electronic states (5 atoms): 17 s on one H100.", "r²SCAN+rVV10 single point of the bulk crystal in our DFT code, with a search for lower electronic states (30 atoms): 32 s on 16 vCPUs (AMD EPYC).", "rev-vdW-DF2 single point of the bulk crystal in our DFT code, with a search for lower electronic states (30 atoms): 13 s on 16 vCPUs (AMD EPYC).", "RPBE single point of the bulk crystal in our DFT code, with a search for lower electronic states (30 atoms): 12 s on 16 vCPUs (AMD EPYC).", "HSE06-D3(BJ) single point of the bulk crystal in our DFT code, with a search for lower electronic states (30 atoms): 26 s on one H200.", "ωB97M-V single point of the bulk crystal in our DFT code, with a search for lower electronic states (30 atoms): 43 s on one H200."]}